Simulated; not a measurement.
{"formula": "Rb4NpPu3S8", "space_group": "R-3m", "property": "band gap", "method": {"name": "HSE06, without phonons or spin–orbit coupling", "program": "dft", "known_error": "We have no test on such magnets, and in our tests on four magnetic dioxides of actinides HSE06 missed the measured gap by 0.3 eV on average."}, "notes": ["Whether the gap is direct is left open, since the calculated cell is nearly 4 copies of a smaller one, whose bands it folds together.", "Spin–orbit coupling, which is left out, splits a partly filled f shell, and may change this gap markedly.", "The remaining notes are on the crystal's structure and ground state.", "A partly filled 5f shell has several states in r²SCAN, and a calculation can end in one that is up to 0.1 eV per atom above the lowest, with another gap and another ranking of the magnetic orders.", "The ground state's moments on neptunium and plutonium are the spins alone, without the orbital moments that spin–orbit coupling brings. The real moments on neptunium and plutonium, and their order, may be quite different, or they may vanish.", "r²SCAN puts the filled 5f levels of neptunium and plutonium too high and the empty ones too low, so the real gap may be much wider than r²SCAN's.", "r²SCAN+rVV10 can choose the wrong magnetic order, or give one to a crystal that really has none."], "caution": "Some of these results are doubtful; see the notes after them.", "values": {"band_gap_eV": 1.73, "gap_type": null, "least_direct_gap_eV": null, "band_gap_with_spin_orbit_eV": null}, "structure": {"cell": {"a": 8.333, "c": 22.705}, "sites": [["Rb", "3a", 0, 0, 0], ["Rb", "9e", 0.5, 0, 0], ["Np", "3b", 0, 0, 0.5], ["Pu", "9d", 0.5, 0, 0.5], ["S", "6c", 0, 0, 0.2314], ["S", "18h", 0.1664, 0.8336, 0.5653]], "relaxed_in": "r²SCAN+rVV10", "starting_structure": "a calculated one from the Alexandria database"}, "ground_state": {"method": "r²SCAN+rVV10", "program": "dft", "energy_above_hull_meV_per_atom": 0, "band_gap_eV": 0.61, "band_gap_with_spin_orbit_eV": 0.52, "magnetic_order": "ferromagnetic", "kind_of_order_is_decided_in_this_method": false}, "notes_on_the_results": {"notes": ["HSE06's state is the lower of two that were found with the d or f orbitals filled differently, by 50 meV per atom.", "HSE06 with spin–orbit coupling isn't set up here for magnets. The change that the coupling makes in r²SCAN+rVV10 would leave a gap of 1.64 eV, but what it does to this partly filled shell there needn't hold in HSE06.", "The remaining notes are on the crystal's structure and ground state.", "A run with spin–orbit coupling can settle in several states, so it was started both afresh and from the saved density of a run without the coupling. The start from the density gives the values with the coupling, since it ended 67 meV per Np or Pu atom below the fresh start, which had no gap, or one under 0.05 eV. The run without the coupling on the same k-mesh was started from the saved density too, since a fresh one doesn't reliably find the ground state. These starts can't rule out a still lower state. Each run that read the density was on the DFT code, and its time includes a repeat of the run that saved it.", "The magnetic order is undecided, since the states that were compared may fill their orbitals differently."]}, "run_times": {"this_property": ["HSE06 single point with band energies, 2 runs (16 atoms, 16 k-points, bands at 4 k-points, spin-polarised): 7.8 to 41 min each on 16 vCPUs (Intel Xeon).", "PBEsol+U single point, 2 runs (16 atoms, 9 k-points, spin-polarised): 49 to 62 s each on 4 vCPUs (Intel Xeon).", "PBEsol+U search for the lowest filling of the orbitals (16 atoms, 9 k-points, spin-polarised, light settings): 18 min on 4 vCPUs (Intel Xeon).", "Together these used 14 vCPU-hours."]}}